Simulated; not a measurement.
{"formula": "Li2HfN2", "space_group": "P-3m1", "property": "electric field gradients and quadrupole couplings", "method": {"name": "r²SCAN", "program": "dft", "known_error": "In our tests on 74 crystals, 83 quadrupole couplings of various elements lay typically 10% from the measured ones, and within 25% four times in five, though small ones can be far off."}, "notes": ["The gradients are for atoms at rest. Vzz is the tensor's principal value of largest size. A coupling is the size of eQVzz/h, for the isotope's tabulated quadrupole moment Q (Stone, IAEA, INDC(NDS)-0833, 2021).", "Spin–orbit coupling is left out, which can move the gradients at and beside Hf. In our tests it moved some heavy elements' by next to nothing, and Bi's in Bi₂Se₃ by over half.", "The remaining notes are on the crystal's structure and ground state.", "The gap in r²SCAN is typically 20 to 30% too narrow, by our tests."], "values": {"sites": {"Li": {"Vzz_1e21_V_per_m2": 0.017, "asymmetry": 0.0, "isotope": "7Li", "quadrupole_coupling_size_MHz": 0.017, "highest_NQR_line_MHz": 0.008}, "Hf": {"Vzz_1e21_V_per_m2": 5.99, "asymmetry": 0.0, "isotope": "177Hf", "quadrupole_coupling_size_MHz": 488, "highest_NQR_line_MHz": 105}, "N": {"Vzz_1e21_V_per_m2": 0.35, "asymmetry": 0.0, "Vzz_axis": "along c (towards a neighbouring Li)", "isotope": "14N", "quadrupole_coupling_size_MHz": 0.174, "highest_NQR_line_MHz": 0.13}}}, "structure": {"cell": {"a": 3.244, "c": 5.423}, "sites": [["Li", "2d", "1/3", "2/3", 0.3835], ["Hf", "1a", 0, 0, 0], ["N", "2d", "1/3", "2/3", 0.7784]], "relaxed_in": "r²SCAN", "starting_structure": "a calculated one from the Materials Project"}, "ground_state": {"method": "r²SCAN", "program": "dft", "energy_above_hull_meV_per_atom": 0, "magnetic_order": "none"}, "notes_on_the_results": {"notes": ["By Löwdin's projections, N's p orbital along the axis of Vzz holds 1.52 electrons, and the two across it 1.51 each on average. These counts move charge from anions to cations, so they compare only between sites with like neighbours, and to about 0.03 electron. In our tests an imbalance of under 0.2 electron followed the gradient poorly."]}, "run_times": {"this_property": ["r²SCAN single point with electric field gradients (5 atoms, 972 k-points): 7 s on 4 vCPUs (Intel Xeon).", "r²SCAN single point (5 atoms, 972 k-points): 7 s on 4 vCPUs (Intel Xeon).", "Together these used 56 vCPU-seconds."]}}